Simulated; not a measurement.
{"formula": "Sb2SeS2", "space_group": "C2/m", "property": "Bader charges", "method": {"name": "r²SCAN+rVV10, with Bader's analysis of the density", "program": "our DFT code", "known_error": "In our tests on over 100 crystals, our DFT code's and VASP's mean charges of an element differed by 0.01 e in the median, and by about 0.3 e at most, in perchlorates, where our DFT code's match a calculation with all the electrons."}, "notes": ["Sites are numbered by element in the order of the structure's list, and are given only where an element's atoms differ by 0.05 e or more.", "A Bader charge is not an oxidation state: in a salt it's usually smaller, and in an alloy it also counts how the atoms share the space.", "Our own script averages the atoms' charges, and gives any maximum of the density on a bond between two like atoms of a non-metal or metalloid to those atoms.", "The values leave out spin–orbit coupling.", "The remaining notes are on the crystal's structure and ground state.", "Without spin–orbit coupling, a narrow gap in r²SCAN+rVV10 of a compound of Sb, Te, Hg or Tl can be too wide as well as too narrow."], "caution": "The crystal's structure or ground state is in some doubt; see the notes after the results.", "values": {"mean_charges_e": {"Sb": 1.14, "Se": -0.73, "S": -0.78}, "charges_of_unlike_sites_e": {"Sb1": 1.17, "Sb2": 1.11}, "mean_basin_volumes_Å3": {"Sb": 22.9, "Se": 27.2, "S": 29.7}}, "structure": {"cell": {"a": 14.634, "b": 3.837, "c": 9.518, "beta": 96.96}, "sites": [["Sb", "4i", 0.0069, 0, 0.2867], ["Sb", "4i", 0.2497, 0, 0.6925], ["Se", "4i", 0.358, 0, 0.4966], ["S", "4i", 0.1495, 0, 0.1654], ["S", "4i", 0.4315, 0, 0.1451]], "relaxed_in": "r²SCAN+rVV10", "starting_structure": "a calculated one from the Alexandria database"}, "ground_state": {"method": "r²SCAN+rVV10", "program": "our DFT code", "energy_above_hull_meV_per_atom": 57, "magnetic_order": "none"}, "notes_on_the_results": {"notes": ["The remaining notes are on the crystal's structure and ground state.", "The crystal's relaxation began in space group P-1 with 10 atoms in the primitive cell, and ended within 0.03 Å of the higher symmetry of space group C2/m.", "Started from a learned potential's guess instead, DFT relaxes the crystal into another form, with space group C2/m and 25.88 Å³ per atom, which is 13 meV per atom lower, and which the energy above the hull doesn't count."]}, "run_times": {"this_property": ["Our DFT code, r²SCAN+rVV10 single point with Bader charges (10 atoms, 150 k-points): 11 s on 16 vCPUs (AMD EPYC)."]}}